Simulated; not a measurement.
{"formula": "Mn7FeO10Cl3", "space_group": "Fm-3m", "property": "magnetocrystalline anisotropy and orbital moments", "method": {"name": "r²SCAN with spin–orbit coupling, by second variation with a local stand-in for r²SCAN's exchange–correlation kernel in the spins' response", "program": "dft", "known_error": "Our tests hardly cover such a crystal, and so don't give its error."}, "notes": ["These values belong to the calculated collinear order, which may well not be the real one, and another order would have others.", "The crystal and its order are cubic, so to second order in the coupling no direction is favoured. The fourth-order constant that is left isn't calculated.", "Orbital moments are means over a site's atoms, within atomic spheres, in second variation, and positive where parallel to the atom's spin.", "The finest k-mesh has 16 points, with 300 empty bands and a smearing of 0.05 eV.", "The remaining notes are on the crystal's structure and ground state.", "In our tests on oxides, the gap in r²SCAN with a U missed measured ones by 0.5 eV on average, and was about as often too wide as too narrow.", "r²SCAN+U can choose the wrong magnetic order, or give one to a crystal that really has none."], "caution": "Some of these results are doubtful; see the notes after them.", "structure": {"cell": {"a": 13.144}, "sites": [["Mn", "4a", 0, 0, 0], ["Mn", "4b", 0.5, 0.5, 0.5], ["Mn", "48h", 0, 0.1761, 0.1761], ["Fe", "8c", 0.25, 0.25, 0.25], ["O", "32f", 0.1006, 0.1006, 0.1006], ["O", "48g", 0.0955, 0.25, 0.25], ["Cl", "24e", 0.3037, 0, 0]], "relaxed_in": "r²SCAN+U (U = 1.7 eV on Mn and 2.5 eV on Fe)", "starting_structure": "a calculated one from the Materials Project"}, "values": {"anisotropy_constant_MJ_per_m3": null, "spin_magnetisation_T": 0.78, "orbital_moments_μB": {"spins along a": {"Mn3": -0.009, "Fe": 0.015}}}, "ground_state": {"method": "r²SCAN+U", "program": "dft", "energy_above_hull_meV_per_atom": 0, "magnetic_order": "ferrimagnetic", "kind_of_order_is_decided_in_this_method": false}, "notes_on_the_results": {"notes": ["In the calculated order, spins are parallel out to 3.27 Å, and opposed in all of the Fe–Mn3 pairs at 3.56 Å and in none of the Mn3–Mn3 pairs at 4.63 Å. An element's sites are numbered as they come in the structure. The real crystal's pattern can be another.", "These values may be far off, even in sign, since it is an insulator whose Mn has 4 of one spin's d orbitals, and none of the other's, over 80% full.", "Spin–orbit coupling is added to the collinear state by second variation. In r²SCAN the spin moments within atomic spheres are Mn1 4.33, Mn2 −4.46, Mn3 3.16, Fe −3.90, Cl 0.10 μB. This calculation leaves out the U, so its moments and gap differ from the ground state's. Without spin–orbit coupling, and on a rough k-mesh, the gap is about 1.3 eV.", "The remaining notes are on the crystal's structure and ground state.", "The magnetic order is undecided, since the lowest states are too close to rank with confidence.", "The gap depends on the order: in r²SCAN+U and on the same k-points, another state, with opposed spins and no net moment, has a gap that is 0.23 eV wider."]}, "run_times": {"this_property": ["r²SCAN single point with force-theorem magnetic anisotropy (42 atoms, 16 k-points, spin-polarised): 61 s on 16 vCPUs (Intel Xeon)."]}}